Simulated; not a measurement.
{"formula": "C8H13NO5S", "space_group": "Cmc2_1", "property": "orbital make-up of the electronic states", "method": {"name": "r²SCAN+rVV10, with Löwdin's projections of the states", "program": "our DFT code", "known_error": "In our tests on 61 crystals, our DFT code and VASP agreed within 0.05 eV on a centre and 1 point on a share nine times in ten, but another choice of orbitals often changes a share by 10 to 60% of itself, and typically moves a centre by 0.1 eV, or by 0.3 for an early metal's d and 0.7 for a metal's p."}, "notes": ["Our DFT code projects the states on free atoms' orbitals, made orthogonal by Löwdin's method, and our own script averages over energy, so counts and shares are approximate.", "A shell's centre is the mean energy of the middle 80% of its filled states, over all its element's atoms, and its marks are the means around their 10% and 90% points. Its count includes its share of the bonds, so a formally empty shell has one too.", "What a shell has below the lowest energy that is counted, as in the 2s bands of N, O and F, is left out, so its count can be short.", "Energies are from the valence-band top, and states are counted down to −12 eV. A shell may have gaps between its marks, so its centre is a mean and needn't be a level. Weight in a distant band can pull a mark far out, and the centre too.", "The shares of the highest filled and the lowest empty state are means over any states that are degenerate with them. Those within 0.3 eV can differ, since a flatter band nearby can outweigh that state.", "The rest of the states lies in shells that aren't named, such as most elements' outer s, or in no orbital, as between the atoms.", "The remaining notes are on the crystal's structure and ground state.", "In a crystal of molecules, the gap in r²SCAN+rVV10 was typically 35 to 45% narrower than by G₀W₀ in our tests."], "values": {"filled_shells": {"C 2p": {"electrons_per_atom": 2.5, "centre_eV": -6.12, "lower_mark_eV": -9.0, "upper_mark_eV": -3.3}, "H 1s": {"electrons_per_atom": 0.6, "centre_eV": -5.89, "lower_mark_eV": -9.1, "upper_mark_eV": -3.1}, "O 2p": {"electrons_per_atom": 4.5, "centre_eV": -4.51, "lower_mark_eV": -8.3, "upper_mark_eV": -1.7}, "N 2p": {"electrons_per_atom": 3.7, "centre_eV": -4.16, "lower_mark_eV": -8.9, "upper_mark_eV": -0.4}, "S 3p": {"electrons_per_atom": 2.6, "centre_eV": -4.8, "lower_mark_eV": -7.1, "upper_mark_eV": -0.9}}, "shares_within_0.3_eV_of_the_valence_band_top_percent": {"N 2p": 37, "O 2p": 26, "C 2p": 13, "S 3p": 11, "H 1s": 5, "the rest": 10}, "shares_within_0.3_eV_of_the_conduction_band_bottom_percent": {"C 2p": 50, "O 2p": 32, "S 3p": 5, "H 1s": 4, "the rest": 8}, "shares_of_the_highest_filled_state_percent": {"N 2p": 38, "O 2p": 26, "C 2p": 13, "S 3p": 10, "H 1s": 4, "the rest": 10}, "shares_of_the_lowest_empty_state_percent": {"C 2p": 49, "O 2p": 31, "S 3p": 6, "H 1s": 6, "the rest": 8}}, "structure": {"cell": {"a": 19.293, "b": 8.072, "c": 6.377}, "sites": [["C", "8b", 0.0619, 0.2104, 0], ["C", "8b", 0.0704, 0.332, 0.1818], ["C", "8b", 0.1251, 0.2193, 0.8611], ["C", "8b", 0.2435, 0.1541, 0.8396], ["H", "4a", 0, 0.1813, 0.7452], ["H", "8b", 0.0606, 0.0842, 0.0651], ["H", "8b", 0.0705, 0.4613, 0.1312], ["H", "8b", 0.1165, 0.3048, 0.2744], ["H", "8b", 0.218, 0.4065, 0.4375], ["H", "8b", 0.2371, 0.0906, 0.69], ["H", "8b", 0.2412, 0.2178, 0.3113], ["O", "4a", 0, 0.1285, 0.4265], ["O", "8b", 0.1283, 0.2818, 0.6889], ["O", "8b", 0.1797, 0.1479, 0.9559], ["N", "4a", 0, 0.2496, 0.8799], ["S", "4a", 0, 0.3088, 0.368]], "relaxed_in": "r²SCAN+rVV10", "starting_structure": "a measured one from the Crystallography Open Database"}, "ground_state": {"method": "r²SCAN+rVV10", "program": "our DFT code", "energy_above_hull_meV_per_atom": 234, "magnetic_order": "none"}, "notes_on_the_results": {"notes": ["The remaining notes are on the crystal's structure and ground state.", "Its volume ends 7% smaller than in the measured structure from which it began. The calculation leaves out thermal and zero-point expansion."]}, "run_times": {"this_property": ["Our DFT code, r²SCAN+rVV10 single point with density of states (56 atoms, 4×4×4 k-mesh, 576-point k-mesh for the density of states): 76 s on 16 vCPUs (AMD EPYC)."]}}